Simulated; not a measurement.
{"formula": "BaGdO3", "space_group": "R-3c", "property": "magnetic moments under pressure", "method": {"name": "r²SCAN, from cells of slightly less and more volume with the shape and atoms relaxed, at 0 K", "program": "dft", "known_error": "In our tests of r²SCAN on three strongly magnetic metals, the net moment's fall with pressure was within 12% of the measured one in two of them, but three times too small in YFe₂, and in 29 crystals whose d ln m/d ln V was 1 or more, another meta-GGA found no magnetic order in half, and typically differed by a factor of two in the rest."}, "notes": ["The remaining notes are on the crystal's structure and ground state.", "Without a U, r²SCAN can turn an insulating oxide or halide with moments into a metal.", "r²SCAN can choose the wrong magnetic order in a metal."], "caution": "Some of these results are doubtful; see the notes after them.", "values": {"log_moment_slope_with_log_volume": 0.24, "hydrostatic_bulk_modulus_GPa": 103}, "structure": {"cell": {"a": 6.223, "c": 14.969}, "sites": [["Ba", "6a", 0, 0, 0.25], ["Gd", "6b", 0, 0, 0], ["O", "18e", 0.4358, 0, 0.25]], "relaxed_in": "r²SCAN", "starting_structure": "a calculated one from the Alexandria database"}, "ground_state": {"method": "r²SCAN", "program": "dft", "energy_above_hull_meV_per_atom": 122, "magnetic_order": "ferromagnetic"}, "notes_on_the_results": {"notes": ["With 2% less and more volume (steps of 0.02 in ln V), and the shape and atoms relaxed, in the same magnetic order, the pressure changes by +2.16 and −1.97 GPa, which is a bulk modulus of 103 GPa. Each 1% of volume changes a by 0.29% and c by 0.41%.", "The integral of the spin density's size, which is 1.54 μB per atom, changes by −0.47% when squeezed and by +0.47% when stretched, so d ln m/d ln V is 0.24. The net moment doesn't change.", "Its elastic constants didn't settle whether the structure is mechanically stable, and these results are for it with its symmetry kept."]}, "run_times": {"this_property": ["r²SCAN relaxation in a fixed cell, 5 runs (10 atoms, 8×8×8 k-mesh, spin-polarised): from 15 s (1 step) to 20 s (3 steps) on 16 vCPUs (AMD EPYC), summing to 89 s."]}}